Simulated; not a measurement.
{"formula": "SrTcO4I", "space_group": "C2/m", "property": "Bader charges", "method": {"name": "r²SCAN+rVV10, with Bader's analysis of the density", "program": "our DFT code", "known_error": "In our tests on over 100 crystals, our DFT code's and VASP's mean charges of an element differed by 0.01 e in the median, and by about 0.3 e at most, in perchlorates, where our DFT code's match a calculation with all the electrons."}, "notes": ["A Bader charge is not an oxidation state: in a salt it's usually smaller, and in an alloy it also counts how the atoms share the space.", "Our own script averages the atoms' charges, and gives any maximum of the density on a bond between two like atoms of a non-metal or metalloid to those atoms.", "The values leave out spin–orbit coupling.", "The remaining notes are on the crystal's structure and ground state.", "The gap in r²SCAN+rVV10 is typically 20 to 30% too narrow, by our tests.", "With spin–orbit coupling a gap in r²SCAN+rVV10 is usually too narrow, so it needn't be nearer the real one than the gap without."], "caution": "The crystal's structure or ground state is in some doubt; see the notes after the results.", "structure": {"cell": {"a": 11.392, "b": 7.416, "c": 8.568, "beta": 116.27}, "sites": [["Sr", "4i", 0.2284, 0, 0.1868], ["Tc", "4i", 0.3956, 0, 0.7253], ["O", "4i", 0.3569, 0, 0.5077], ["O", "4i", 0.4373, 0, 0.153], ["O", "8j", 0.1697, 0.3143, 0.2245], ["I", "4i", 0.0523, 0, 0.7696]], "relaxed_in": "r²SCAN+rVV10", "starting_structure": "a calculated one from the Alexandria database"}, "values": {"mean_charges_e": {"Sr": 1.67, "Tc": 2.64, "O": -0.9, "I": -0.71}, "mean_basin_volumes_Å3": {"Sr": 19.3, "Tc": 11.1, "O": 18.8, "I": 55.2}}, "ground_state": {"method": "r²SCAN+rVV10", "program": "our DFT code", "energy_above_hull_meV_per_atom": 27, "magnetic_order": "none"}, "notes_on_the_results": {"notes": ["The remaining notes are on the crystal's structure and ground state.", "The crystal's relaxation moved far from the starting structure."]}, "run_times": {"this_property": ["Our DFT code, r²SCAN+rVV10 single point with Bader charges (14 atoms, 144 k-points): 21 s on 16 vCPUs (Intel Xeon)."]}}